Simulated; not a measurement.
{"material": "amorphous Si₄₀Al₃₁Hf₂₉ oxynitride with 26% N", "nominal_atomic_percent": {"Al": 11.77, "Hf": 11.02, "N": 16.12, "O": 45.89, "Si": 15.19}, "how_its_cells_were_made": "The learned potential PET-MAD-S 1.6 cooled 6 melts of about 100 atoms (starting temperature 3600 to 4400 K) at 80 to 98 K/ps, with its pressure corrected to DFT's, to 45% of their starting temperature, and then to 300 K in a few ps. VASP, in r²SCAN+rVV10 without spin, then relaxed each glass's atoms and volume at 0 K. Springs kept the hot anions from pairing. So fast a quench leaves more disorder than a real glass has, and the composition may really crystallise or unmix.", "cell": "Number 6 of 6. One cell's values scatter about the glass's.", "atoms_in_the_cell": {"Al": 12, "Hf": 11, "N": 16, "O": 46, "Si": 15}, "structure": {"method": "A learned potential's quench, last relaxed in r²SCAN+rVV10 by our DFT code.", "cubic_cell_side_angstrom": 10.616, "positions_angstrom": {"Al": [[9.53, 1.02, 4.2], [7.91, 3.14, 9.02], [3.92, 6.45, 2.43], [10.26, 1.11, 0.23], [3.45, 8.04, 6.92], [6.3, 8.83, 2.03], [3.62, 9.45, 1.75], [2.69, 5.34, 10.43], [1.49, 7.9, 1.14], [0.72, 8.54, 6.39], [5.5, 4.4, 0.59], [7.75, 1.74, 6.65]], "Hf": [[9.24, 8.1, 3.64], [2.55, 2.22, 0.86], [10.09, 4.3, 0.22], [8.74, 5.12, 6.71], [2.0, 9.54, 9.23], [5.48, 10.05, 7.53], [7.03, 0.94, 0.11], [10.41, 1.11, 7.59], [9.19, 8.44, 0.54], [0.27, 6.87, 8.85], [4.48, 2.46, 8.93]], "N": [[7.54, 6.83, 6.76], [8.56, 7.42, 9.34], [1.68, 7.96, 7.83], [2.63, 8.8, 5.45], [7.64, 8.92, 4.88], [7.39, 3.5, 7.14], [2.06, 8.96, 2.73], [4.78, 2.71, 6.82], [0.92, 5.31, 9.99], [3.8, 0.41, 6.31], [3.77, 3.75, 10.61], [7.93, 8.2, 2.11], [8.83, 4.74, 9.04], [6.4, 0.72, 5.87], [5.14, 5.1, 2.31], [0.53, 8.34, 10.23]], "O": [[7.32, 9.38, 7.96], [0.16, 5.42, 6.98], [5.76, 10.26, 3.35], [3.88, 9.16, 8.28], [2.14, 3.28, 2.53], [3.5, 6.2, 9.16], [8.49, 1.53, 8.29], [6.2, 6.74, 4.25], [5.22, 4.86, 7.87], [0.96, 0.52, 1.52], [0.52, 2.84, 7.28], [2.58, 4.31, 7.51], [5.77, 0.84, 9.01], [9.23, 1.06, 5.92], [3.08, 1.25, 9.67], [0.02, 2.14, 3.61], [10.37, 4.5, 2.83], [8.9, 10.5, 0.39], [1.39, 3.99, 5.04], [10.49, 7.79, 2.02], [4.76, 1.94, 4.07], [9.74, 8.39, 7.22], [6.33, 3.03, 9.98], [3.69, 6.4, 6.48], [0.71, 2.61, 0.23], [2.64, 6.48, 1.18], [2.01, 0.54, 4.17], [0.51, 7.79, 4.76], [3.8, 0.63, 1.93], [10.28, 10.1, 3.65], [6.46, 5.66, 10.4], [7.92, 0.82, 3.64], [1.05, 10.44, 6.56], [9.11, 3.89, 5.13], [2.84, 6.59, 3.8], [5.35, 8.41, 6.24], [8.83, 2.41, 0.03], [8.94, 5.89, 0.74], [7.62, 4.61, 3.06], [9.04, 6.27, 4.47], [6.11, 1.87, 1.69], [6.11, 9.95, 0.71], [0.42, 0.39, 9.33], [4.7, 8.11, 2.17], [2.88, 9.05, 0.28], [5.93, 4.43, 5.08]], "Si": [[6.64, 7.66, 5.53], [8.22, 8.06, 7.78], [5.16, 1.12, 2.74], [2.46, 10.46, 5.57], [4.84, 1.53, 5.66], [6.17, 5.19, 3.62], [1.2, 4.18, 6.65], [3.72, 5.49, 7.76], [5.84, 3.98, 6.62], [7.01, 10.43, 4.52], [2.06, 7.92, 4.14], [1.14, 10.41, 2.97], [9.04, 4.8, 3.79], [0.92, 3.47, 3.55], [7.98, 5.93, 10.01]]}}, "density": {"method": "The volume that VASP's r²SCAN+rVV10 gave after the learned potential's quench.", "known_error": "It was 4% from the measured density (root mean square) in 45 oxide glasses and dense films.", "g_per_cm3": 5.09}, "thermal_conductivity": {"method": "Calculated by the harmonic theory of Allen and Feldman, in r²SCAN+rVV10 without spin, by our plane-wave PAW DFT code. That relaxed the cell's atoms again at its volume, to 0.003 eV/Å, and found its force constants by perturbation theory, at 500 eV and Γ. They were interpolated to 4×4×4 wavevectors, with the long-ranged forces of the Born charges. A mode's diffusivity sums its couplings to the others by the heat flux, and we gave that sum's delta function a Gaussian's standard deviation of 1.4 meV, which is four spacings of the lower half of the modes. The modes have Bose–Einstein statistics, and the structure is frozen at every temperature. Anharmonicity, the long free paths of sound waves, any electrons' heat and a film's interfaces are left out.", "known_error": "It usually reads low, and it failed its check on films. For about 55 bulk oxide glasses at room temperature, it gave a median 0.8 of the measured value, and 0.65 to 1.1 for eight in ten. About a quarter of those were measured as diffusivities, which we multiplied by our own heat capacities. For 19 oxide and nitride films the median was 0.8 too, but that range was 0.5 to 1.6, and it predicted the changes between one laboratory's films no better than assuming none. In–Zn and In–Ga–Zn oxides read 0.45 to 0.75, and no oxide of Hf or Zr could be checked. Other temperatures are nearly unchecked, and the cold values can be much lower still, as Si₃N₄'s was at 100 K.", "at_300_k_w_per_m_k": 0.775, "along_x_y_and_z_at_300_k_w_per_m_k": [0.867, 0.727, 0.73], "by_temperature_w_per_m_k": {"100 K": 0.338, "150 K": 0.495, "200 K": 0.615, "250 K": 0.706, "300 K": 0.775, "400 K": 0.868, "500 K": 0.924, "600 K": 0.96}}, "dielectric_response": {"method": "Perturbation theory in r²SCAN+rVV10 by our DFT code, on a shifted 2×2×2 mesh, with the ions' part from the harmonic modes at Γ. One soft mode can dominate that part in a cell.", "known_error": "These weren't themselves checked against measurements. In 356 oxide cells both constants were a median 2% above those of a method in VASP, whose static constant erred by about 25% against measured oxides. That one was 1.6 to 1.8 times too high for five of nine films with much La or Zr, and only 0.4 to 0.6 of the four highest measured constants, those of Nb₂O₅, SrTa₂O₆, LaLuO₃ and a bismuth borate.", "electronic_dielectric_constant": 3.55, "static_dielectric_constant": 10.8, "mean_born_charges_e": {"Al": 2.85, "Hf": 4.46, "N": -2.45, "O": -2.04, "Si": 3.32}}, "run_times": ["r²SCAN+rVV10 relaxation, perturbation theory with a field and Allen–Feldman sums in our DFT code (100 atoms): 475 s on 16 vCPUs (AMD EPYC)."]}